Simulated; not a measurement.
{"formula": "Y2HfRh5B2", "space_group": "P4/mbm", "property": "optical response and colour of a metal", "method": {"name": "r²SCAN", "program": "dft", "known_error": "In our tests on 21 metals, its reflectance near 633 nm missed the measured one by 4 percentage points in the median, but by 19 to 28 in copper, TiN and AuAl₂, and in an earlier test by 38 in VN."}, "notes": ["The spectrum is that of independent particles, without local fields or spin–orbit coupling. The free electrons' damping isn't calculated, but taken as 0.1 eV. The transitions between bands are smeared by 0.1 eV, and their lifetimes, which would smooth peaks and dips, are left out.", "A reflectance is a flat surface's at normal incidence, and the colour is that of its mirror reflection in daylight. They and ε are means over polarisations. The film is free-standing and has that mean ε, and the sunlight is AM1.5G. The sphere is far smaller than the wavelength, and a value for a range is a mean over photon energy.", "The lowest plasmon is taken as the first energy at which ε₁ rises through zero with an ε₂ under 2, or under 5 if that zero is sharp. The strongest peak of energy loss can lie far higher. Over 8 eV ε₁ often grazes zero, so the plasmon can be many eV wide, and another zero could have counted. Its energy hasn't been tested against measurement."], "values": {"unscreened_plasma_energy_of_free_electrons_eV": 3.53, "least_unscreened_plasma_energy_over_polarisations_eV": 2.01, "polarisation_of_plasmon_and_onset": "along c", "lowest_plasmon_eV": 12.98, "interband_onset_eV": null, "reflectance_percent": {"450 nm": 41, "550 nm": 45, "633 nm": 48, "650 nm": 49}, "permittivity_at_633_nm": {"ε1": 2.1, "ε2": 15}, "interband_ε2": {"0.5 eV": 63, "0.75 eV": 50, "1 eV": 30, "1.25 eV": 23, "1.5 eV": 18, "2 eV": 15, "3 eV": 13, "5 eV": 12}, "colour_CIELAB": {"L*": 73, "a*": 3, "b*": 4, "C*": 5}, "sunlight_absorbed_by_an_opaque_piece_percent": 47, "daylight_through_a_10_nm_film_percent": 33, "width_of_hyperbolic_range_eV": 0.0, "absorption_of_a_small_sphere_in_water_um2_per_um3": {"400 to 700 nm": 15, "700 to 1350 nm": 6.1}, "mean_interband_ε2_from_800_to_2500_nm": 35}, "structure": {"cell": {"a": 9.625, "c": 3.224}, "sites": [["Y", "4g", 0.175, 0.675, 0], ["Hf", "2a", 0, 0, 0], ["Rh", "2c", 0, 0.5, 0.5], ["Rh", "8j", 0.0706, 0.2248, 0.5], ["B", "4g", 0.3805, 0.8805, 0]], "relaxed_in": "r²SCAN", "starting_structure": "a calculated one from the Alexandria database"}, "ground_state": {"method": "r²SCAN", "program": "dft", "energy_above_hull_meV_per_atom": 6, "magnetic_order": "none"}, "notes_on_the_results": {"notes": ["The free electrons' plasma energy is 3.53 eV (2.0 across c and 5.4 along c). The plasmon is given for light polarised along c, where the crystal conducts best. That polarisation's ε₁ first rises through zero at 2.42 eV, but with an ε₂ of 8.9 that is too damped to count as a plasmon. The lowest zero that is sharp, or has little loss, is the plasmon at 12.98 eV.", "For light polarised along c, the ε₂ of the transitions between bands is already over 1 at 0.3 eV, the lowest energy that is looked at, so no onset is given. A clear window, in which it stays under 1 just above the plasmon, is looked for only where the plasmon lies under 5 eV.", "At 633 nm, by axis, ε is 5.1 + 16i across c and −3.9 + 14i along c. Depending on the polarisation, it reflects 46% across c and 54% along c, a contrast of 9 points by the unrounded values.", "The absorption of a small sphere of it in water has no strong, clear peak between 0.5 and 5 eV, but rises to 39 μm² per μm³ by 5 eV. The sphere's plasmon needs ε₁ near −3.5 and a small ε₂.", "From 1.04 eV to 2.41 eV, ε₁ is negative for one polarisation and positive for another, and that is the widest of several such stretches. But to count as hyperbolic it has to be larger in size than ε₂ in both, and no such range is 0.05 eV wide. Within that stretch it comes nearest at 2.04 eV, where ε is 5.2 + 15i across c and −3.8 + 12i along c."]}, "run_times": {"this_property": ["r²SCAN single point with independent-particle optics (20 atoms, 224 k-points, 112-point k-mesh for the optics, 315 bands, k·p interpolation between the k-points): 9.6 min on 4 vCPUs (Intel Xeon)."]}}